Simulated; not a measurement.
{"material": "amorphous SiO₂/largely crystalline HfO₂ with an oxide layer of Ba, at 3.6×10¹⁴ cations/cm²", "family": "thinner and thicker dipole layers between amorphous silica and largely crystalline hafnia", "design": {"dopant": "Ba", "codopant": null, "share": 50, "cations": 4}, "added_cations_1e14_per_cm2": {"Ba": 3.63}, "method": "Learned potentials made this structure. NEP89 quenched the two films, and PET-MAD relaxed them, and then, with every mass set to 25 u, melted the middle of the stack at 5000 K, held it at 3200 K for 4.5 ps, cooled it to 1400 K in 9 ps and then to 100 K, and relaxed it. r²SCAN at 500 eV (PAW, Γ point, dipole correction) then relaxed it for up to 12 steps, towards 0.12 eV/Å. Atoms tagged 0 stayed where the potentials put them, and those tagged 2 moved as one body. The undoped stacks' and crystalline oxides' values were calculated beforehand in the DFT code, with the same PAW files. A threshold shift is the vacuum step of a blank, which is the same stack with a layer of HfO₂, less this stack's. The blank's layer has as many cations as this one. What HSE06 adds to the blank is taken from a blank with eight. No cell was tested for whether bonds still join the silica to the hafnia.", "check_against_measurements": "At this dose the method failed its check. With La, Al and Y, mean shifts from the blank were 0.165 V off, where predicting no shift gives 0.166, though the three came out in the measured order. From the stack with no layer, which wasn't the check's zero, they were 0.05 V off. The measured values were interpolated or scaled from other doses, and the other elements and quantities are unchecked at this one. No measured shift was compared for Ba.", "limits": "There is no silicon channel, gate metal or fixed charge, and the layer was put at the interface by hand. The potentials have no explicit long-range electrostatics. PET-MAD's energies favour large dipoles more than r²SCAN's do, so it probably exaggerates differences between layers. The slab's free faces can set its gap. The melt's height is fixed by an assumed volume for each oxide, which the added thickness mostly repeats.", "note": "This is one small glass. Its step scatters from glass to glass by 0.6 to 1.2 V, depending on the layer, so only the mean of many is a prediction. A state's shares are as the DFT code divides it among the atoms, and another division would give other shares.", "zero_of_the_shifts": "The blank only adds HfO₂ to HfO₂, which should shift nothing, yet its vacuum step lies 0.21 ± 0.05 V from that of the stack with no layer, for an unknown cause. So the zero of these shifts is unsure by about that much, and those from the blank were mostly more negative than the measured ones.", "threshold_shift_of_all_cells_V": {"mean": -0.871, "standard_error": 0.087, "cells": 127, "mean_from_the_stack_with_no_layer": -0.658}, "r2SCAN": {"vacuum_step_hafnia_less_silica_eV": -1.324, "slab_gap_eV": 4.463, "highest_filled_state_shares": {"Si": 0.01, "O": 0.95, "Hf": 0.03, "Ba": 0.01}, "lowest_empty_state_shares": {"Si": 0.01, "O": 0.5, "Hf": 0.35, "Ba": 0.13}, "threshold_shift_V": -0.369, "largest_force_left_eV_per_angstrom": 0.199, "dopants": {"Ba": {"effective_coordination_number": 3.99, "oxygen_bond_angstrom": 2.632, "share_of_its_oxygens_on_Si": 0.53, "share_of_its_oxygens_on_Hf": 0.6}}, "Si_O_Si_bridges": 43, "oxygens_on_one_Si": 10, "O_O_bonds": 0}, "structure_from_the_learned_potentials": {"cell_angstrom": [10.5, 10.5, 28.0], "elements": "Si Si O O O Si O Si Si O O Si O O Si O O O O O O Si O O Si Si Si Si O O O Si O O O O Si O Si O O O O O Si O O O Si O O Si O Si O O Si O O O Si O Si O O O O O Si O Si O Hf O Hf O O O O O O O O O Hf Hf Hf Hf O O O O O O O Hf Hf Hf O O O O O Hf Hf O O O O Hf O Hf O O O Hf O Hf Hf O Hf O O Hf O O O O Hf Hf Hf O Hf O O O O O Hf O Hf O O O O Ba Ba O O Ba O Ba", "tags": "11010011101110000100101101000010011000100000001101111100010111110011101111111111112121212122211211222122222122221212212212121221212111212111122211111111", "positions_angstrom": [[0.93, 5.691, 10.889], [5.74, 7.528, 9.438], [6.332, 1.3, 5.111], [0.961, 7.321, 11.035], [5.314, 8.679, 8.319], [4.929, 1.329, 5.965], [4.54, 9.302, 12.189], [8.738, 4.327, 10.36], [7.351, 10.256, 15.584], [9.841, 3.925, 6.839], [7.64, 4.858, 11.375], [5.996, 8.567, 12.31], [0.943, 1.538, 11.262], [1.359, 10.039, 5.358], [8.41, 9.022, 7.306], [3.289, 8.158, 5.538], [5.456, 6.79, 6.335], [9.997, 5.348, 10.198], [3.045, 9.826, 7.551], [9.927, 9.384, 6.877], [4.514, 6.52, 9.937], [8.284, 3.799, 7.3], [5.542, 1.276, 11.749], [10.27, 7.592, 13.392], [10.483, 0.13, 6.003], [0.201, 8.34, 12.041], [7.74, 1.018, 5.886], [6.879, 6.454, 7.029], [4.402, 2.863, 6.045], [0.426, 1.409, 6.873], [9.945, 0.61, 9.441], [3.821, 6.833, 6.318], [3.861, 0.31, 5.275], [5.992, 9.385, 15.587], [7.664, 2.102, 12.939], [8.003, 7.577, 6.701], [0.567, 2.962, 7.265], [3.082, 6.84, 7.796], [10.462, 2.018, 10.081], [7.867, 2.301, 6.872], [8.279, 9.181, 8.898], [9.19, 0.723, 5.132], [6.716, 6.516, 8.648], [3.444, 5.372, 5.691], [4.472, 10.071, 8.324], [1.948, 3.514, 6.69], [6.969, 9.829, 12.856], [4.158, 0.022, 9.858], [2.856, 9.693, 5.921], [1.316, 9.523, 12.296], [9.357, 2.893, 10.844], [3.393, 5.788, 8.969], [6.374, 8.216, 10.744], [7.614, 2.63, 14.521], [8.104, 3.951, 8.892], [0.556, 2.949, 8.883], [3.469, 4.04, 6.641], [7.046, 1.239, 15.122], [7.447, 10.14, 6.668], [6.054, 7.243, 13.176], [7.06, 0.823, 12.134], [7.629, 2.753, 17.333], [1.555, 0.613, 12.413], [6.598, 3.833, 14.85], [3.98, 4.497, 8.146], [5.157, 0.792, 7.499], [3.126, 0.935, 12.249], [7.784, 0.526, 10.74], [4.318, 0.235, 11.455], [7.414, 4.981, 6.604], [8.902, 10.056, 10.093], [9.487, 9.097, 11.245], [7.637, 6.519, 18.776], [1.116, 0.975, 13.922], [7.608, 1.384, 18.773], [9.444, 0.151, 18.916], [9.401, 7.96, 19.166], [0.501, 5.215, 17.064], [4.064, 5.149, 16.995], [1.258, 4.95, 12.255], [0.49, 2.719, 17.412], [9.288, 2.684, 19.25], [2.368, 9.608, 22.88], [4.172, 2.635, 17.203], [2.366, 2.924, 21.354], [0.413, 2.012, 15.424], [5.865, 8.173, 21.36], [9.416, 9.233, 17.409], [4.116, 6.77, 20.874], [5.846, 5.393, 18.798], [9.368, 9.604, 22.885], [7.616, 9.292, 21.067], [2.365, 1.548, 22.827], [7.722, 5.238, 17.086], [2.462, 0.285, 18.327], [4.118, 0.259, 22.452], [4.004, 6.582, 18.69], [9.33, 4.059, 17.673], [2.366, 6.798, 22.83], [0.616, 9.291, 21.064], [0.619, 6.771, 20.873], [5.887, 2.707, 19.176], [0.616, 4.042, 21.062], [5.866, 2.925, 21.355], [7.617, 0.257, 22.453], [2.364, 4.356, 22.881], [7.615, 6.772, 20.874], [4.216, 8.002, 17.248], [4.115, 1.52, 20.87], [7.617, 5.508, 22.453], [0.619, 1.52, 20.869], [9.367, 2.924, 21.354], [9.384, 5.428, 19.09], [5.868, 4.353, 22.884], [5.614, 0.159, 18.697], [4.116, 5.508, 22.455], [7.618, 1.52, 20.87], [5.898, 8.998, 17.607], [0.617, 5.507, 22.452], [9.367, 6.795, 22.827], [0.678, 1.216, 18.735], [4.117, 4.042, 21.066], [2.338, 7.839, 19.235], [9.367, 8.174, 21.358], [0.456, 7.979, 17.036], [4.12, 9.294, 21.063], [9.366, 1.544, 22.823], [2.139, 5.351, 9.827], [2.368, 8.174, 21.357], [4.055, 1.435, 18.796], [0.617, 0.259, 22.45], [5.914, 7.846, 19.271], [5.882, 3.988, 17.355], [1.847, 3.381, 15.438], [5.866, 9.602, 22.889], [0.268, 0.338, 16.692], [9.367, 4.354, 22.882], [2.356, 2.716, 19.186], [2.408, 3.936, 17.393], [7.594, 10.469, 17.248], [0.662, 6.695, 18.673], [5.868, 1.542, 22.822], [7.617, 4.042, 21.064], [5.864, 6.793, 22.829], [7.656, 7.91, 17.292], [5.543, 4.631, 12.282], [2.39, 9.432, 16.078], [8.722, 9.454, 15.325], [9.179, 2.933, 15.019], [8.036, 6.96, 14.674], [2.322, 5.394, 18.825], [1.368, 5.792, 14.442]]}, "structure_after_r2SCAN": {"cell_angstrom": [10.5, 10.5, 28.0], "elements": "Si Si O O O Si O Si Si O O Si O O Si O O O O O O Si O O Si Si Si Si O O O Si O O O O Si O Si O O O O O Si O O O Si O O Si O Si O O Si O O O Si O Si O O O O O Si O Si O Hf O Hf O O O O O O O O O Hf Hf Hf Hf O O O O O O O Hf Hf Hf O O O O O Hf Hf O O O O Hf O Hf O O O Hf O Hf Hf O Hf O O Hf O O O O Hf Hf Hf O Hf O O O O O Hf O Hf O O O O Ba Ba O O Ba O Ba", "tags": "11010011101110000100101101000010011000100000001101111100010111110011101111111111112121212122211211222122222122221212212212121221212111212111122211111111", "positions_angstrom": [[0.925, 5.685, 10.876], [5.73, 7.522, 9.423], [6.332, 1.3, 5.111], [0.968, 7.31, 11.054], [5.314, 8.679, 8.319], [4.929, 1.329, 5.965], [4.429, 9.24, 12.091], [8.726, 4.324, 10.368], [6.675, 10.211, 15.318], [9.841, 3.925, 6.839], [7.665, 4.881, 11.401], [5.87, 8.501, 12.272], [1.03, 1.724, 11.268], [1.359, 10.039, 5.358], [8.41, 9.022, 7.306], [3.289, 8.158, 5.538], [5.456, 6.79, 6.335], [10.0, 5.334, 10.19], [3.045, 9.826, 7.551], [9.927, 9.384, 6.877], [4.5, 6.519, 9.918], [8.284, 3.799, 7.3], [5.52, 1.223, 11.718], [10.504, 7.772, 13.498], [10.483, 0.13, 6.003], [0.266, 8.389, 12.034], [7.74, 1.018, 5.886], [6.879, 6.454, 7.029], [4.402, 2.863, 6.045], [0.426, 1.409, 6.873], [10.025, 0.556, 9.557], [3.821, 6.833, 6.318], [3.861, 0.31, 5.275], [5.247, 9.455, 15.317], [7.773, 1.874, 12.9], [8.003, 7.577, 6.701], [0.567, 2.962, 7.265], [3.082, 6.84, 7.796], [10.473, 2.032, 10.094], [7.867, 2.301, 6.872], [8.279, 9.181, 8.898], [9.19, 0.723, 5.132], [6.716, 6.516, 8.648], [3.444, 5.372, 5.691], [4.472, 10.071, 8.324], [1.948, 3.514, 6.69], [6.844, 9.743, 12.821], [4.106, 0.056, 9.838], [2.856, 9.693, 5.921], [1.32, 9.631, 12.095], [9.324, 2.873, 10.827], [3.379, 5.786, 8.958], [6.36, 8.174, 10.738], [7.226, 2.576, 14.298], [8.104, 3.951, 8.892], [0.556, 2.949, 8.883], [3.469, 4.04, 6.641], [6.493, 1.238, 14.869], [7.447, 10.14, 6.668], [5.898, 7.173, 13.129], [7.021, 0.708, 12.073], [6.794, 2.68, 17.137], [1.521, 0.698, 12.391], [6.265, 3.827, 14.214], [3.98, 4.497, 8.146], [5.157, 0.792, 7.499], [3.119, 0.947, 12.321], [7.745, 0.431, 10.687], [4.255, 0.222, 11.448], [7.414, 4.981, 6.604], [8.926, 10.003, 10.114], [9.453, 9.013, 11.279], [6.868, 6.463, 18.575], [0.879, 0.94, 13.857], [6.84, 1.302, 18.555], [8.678, 0.084, 18.724], [8.601, 7.888, 18.979], [-0.223, 5.154, 16.874], [3.312, 5.121, 16.853], [1.263, 4.941, 12.238], [-0.191, 2.657, 17.231], [8.52, 2.617, 19.01], [1.585, 9.537, 22.682], [3.403, 2.6, 17.09], [1.582, 2.852, 21.156], [-0.129, 1.974, 15.253], [5.082, 8.101, 21.162], [8.637, 9.163, 17.234], [3.333, 6.698, 20.676], [5.06, 5.346, 18.742], [8.584, 9.533, 22.686], [6.832, 9.22, 20.869], [1.582, 1.476, 22.628], [6.886, 5.142, 16.932], [1.687, 0.202, 18.133], [3.335, 0.187, 22.253], [3.231, 6.58, 18.501], [8.561, 3.953, 17.414], [1.583, 6.727, 22.631], [-0.167, 9.22, 20.866], [-0.164, 6.699, 20.675], [5.113, 2.627, 19.028], [-0.167, 3.97, 20.863], [5.083, 2.853, 21.156], [6.834, 0.186, 22.254], [1.58, 4.285, 22.683], [6.831, 6.7, 20.675], [3.452, 7.929, 16.97], [3.332, 1.449, 20.672], [6.833, 5.436, 22.255], [-0.165, 1.448, 20.67], [8.583, 2.852, 21.156], [8.612, 5.355, 18.834], [5.084, 4.281, 22.685], [4.858, 0.096, 18.421], [3.332, 5.436, 22.257], [6.834, 1.448, 20.672], [5.132, 8.934, 17.305], [-0.166, 5.436, 22.254], [8.583, 6.723, 22.629], [-0.08, 1.131, 18.536], [3.333, 3.971, 20.868], [1.562, 7.789, 19.024], [8.583, 8.102, 21.16], [-0.352, 7.892, 16.852], [3.336, 9.223, 20.865], [8.583, 1.472, 22.625], [2.131, 5.345, 9.814], [1.584, 8.103, 21.159], [3.279, 1.317, 18.612], [-0.166, 0.187, 22.252], [5.117, 7.824, 19.033], [5.085, 3.934, 17.358], [1.253, 3.358, 15.318], [5.082, 9.53, 22.69], [-0.454, 0.3, 16.478], [8.584, 4.283, 22.683], [1.584, 2.62, 19.03], [1.643, 3.872, 17.316], [6.867, 10.419, 17.003], [-0.125, 6.606, 18.476], [5.084, 1.471, 22.623], [6.834, 3.971, 20.866], [5.08, 6.722, 22.631], [6.886, 7.84, 17.073], [5.386, 4.631, 11.977], [1.518, 9.276, 15.723], [8.025, 9.328, 15.162], [8.632, 2.974, 15.097], [7.963, 6.73, 14.498], [1.563, 5.341, 18.696], [1.552, 5.748, 14.409]]}, "run_times": ["melt and quench of 2 cells with the learned potential PET-MAD, 64 runs (152 atoms): 2,449 to 5,325 s each on 4 vCPUs (AMD EPYC, Intel Xeon).", "r²SCAN relaxation, 127 runs (152 atoms): 85 to 1,193 s each on 16 vCPUs (AMD EPYC, Intel Xeon).", "HSE06 single point, 4 runs (152 atoms): 328 to 542 s each on 16 vCPUs (AMD EPYC)."]}